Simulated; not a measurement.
{"material": "amorphous B₀.₆Y₀.₄O₁.₅ on 4H-SiC", "family": "amorphous insulators on GaN and silicon carbide", "design": {"channel": "4H-SiC", "host": "B", "guest": "Y", "share": 0.4, "nitrogen": 0}, "what": "one periodic stack of amorphous B₀.₆Y₀.₄O₁.₅ and 4H-SiC(0001), with two interfaces", "formula": "Y17B25C120H24O75Si120", "method": "Quenched from the melt with the learned potential PET-MAD, and partly relaxed in r²SCAN with the channel's inner planes held. The barriers use this stack's line-up, HSE06 edges for the channel, and dielectric-dependent PBE0 edges for the vibrating glass. The channel is two mirrored halves, whose backs are capped with hydrogen and face each other across a gap.", "check_against_measurements": {"summary": "Barriers for holes were compared with 18 photoemission values from three groups, mostly of simple oxides on GaN. A change of insulator within one group's values was 0.63 eV off, against 1.03 eV for predicting no change, but among the metal oxides alone it was hardly better than predicting no change. Barriers for electrons failed the same check (1.6 eV off, no better than no change), and oxynitrides, the interface's own dipole and the other properties are unchecked.", "properties": {"barrier for holes": {"bar": "missed, with an error in a change of 0.63 eV, where 0.5 was allowed and predicting no change gives 1.03", "least_change_taken_as_resolved": "0.65 eV"}}, "failed": {"barrier for electrons": "an error in a change of 1.63 eV, against a bar of 0.50 and 1.60 for predicting no change"}}, "known_limit": "Against 12 measured cases on GaN and SiC, ten of this method's conduction edges were within about 0.8 eV, as often high as low. MgO's was about 3 eV too low, and that of an oxide of Al and Ti 1.5 eV too high. So a change in the barrier for electrons between insulators was no better than predicting none.", "caveats": ["By our own rule, a cell is partly crystallised if its cations' strongest Bragg peak is over half a perfect crystal's. Glassy ones have 0.15 to 0.4 of it, and some lie between.", "The hybrid's gaps of these glasses can miss those of real films by about 2 eV either way. Silica's is 9.9 eV against a measured 8.9 (Afanas'ev and Stesmans, 2000), and MgO's barriers on GaN are 2.3 eV for holes and 0.1 for electrons, against a measured 1.2 and 2.8 (Supardan and colleagues, 2019)."], "quench_ps": 13.8, "partly_crystallised": false, "strongest_bragg_peak_of_the_cations": 0.25, "barriers_ev": {"electrons": 1.864, "holes": 2.75}, "r2scan_gap_at_one_k_point_ev": 2.981, "largest_force_left_ev_angstrom": 0.166, "structure_from_learned_potential": {"lattice_angstrom": [[9.228, 5.328, 0.0], [-9.228, 5.328, 0.0], [0.0, 0.0, 45.457]], "sites_fractional": [["Si", 0.0062, 0.5016, 0.6026], ["Si", 0.1651, 0.8326, 0.6016], ["Si", 0.9929, 0.9936, 0.604], ["Si", 0.1704, 0.3348, 0.6045], ["Si", 0.3362, 0.6748, 0.601], ["Si", 0.3328, 0.1642, 0.6043], ["Si", 0.5029, 0.5058, 0.6045], ["Si", 0.6581, 0.8422, 0.602], ["Si", 0.4973, 0.0027, 0.6006], ["Si", 0.6645, 0.3384, 0.6059], ["Si", 0.8373, 0.6667, 0.6029], ["Si", 0.8374, 0.1723, 0.6041], ["C", 0.1677, 0.6677, 0.5879], ["C", 0.3315, 0.0017, 0.5881], ["C", 0.1638, 0.1639, 0.5913], ["C", 0.3351, 0.5038, 0.5901], ["C", 0.4976, 0.8378, 0.5863], ["C", 0.4982, 0.3358, 0.5903], ["C", 0.6689, 0.6741, 0.5907], ["C", 0.8311, 0.0029, 0.5899], ["C", 0.6684, 0.1719, 0.5908], ["C", 0.8345, 0.4989, 0.5898], ["C", 0.9986, 0.8335, 0.5884], ["C", 0.0038, 0.334, 0.5894], ["Si", 0.1666, 0.6666, 0.547], ["Si", 0.3329, 0.0006, 0.5471], ["Si", 0.166, 0.166, 0.5485], ["Si", 0.3334, 0.5002, 0.5479], ["Si", 0.4996, 0.8339, 0.5461], ["Si", 0.4997, 0.3337, 0.5483], ["Si", 0.667, 0.668, 0.5481], ["Si", 0.833, 0.0006, 0.5478], ["Si", 0.6675, 0.1685, 0.5482], ["Si", 0.8332, 0.4994, 0.548], ["Si", 0.9996, 0.8334, 0.5473], ["Si", 0.0007, 0.3332, 0.5478], ["C", 0.1667, 0.5, 0.5337], ["C", 0.3333, 0.8333, 0.5337], ["C", 0.1667, 1.0, 0.5337], ["C", 0.3333, 0.3333, 0.5337], ["C", 0.5, 0.6667, 0.5337], ["C", 0.5, 0.1667, 0.5337], ["C", 0.6667, 0.5, 0.5337], ["C", 0.8333, 0.8333, 0.5337], ["C", 0.6667, 1.0, 0.5337], ["C", 0.8333, 0.3333, 0.5337], ["C", 0.0, 0.6667, 0.5337], ["C", 0.0, 0.1667, 0.5337], ["Si", 0.1667, 0.5, 0.4921], ["Si", 0.3333, 0.8333, 0.4921], ["Si", 0.1667, 1.0, 0.4921], ["Si", 0.3333, 0.3333, 0.4921], ["Si", 0.5, 0.6667, 0.4921], ["Si", 0.5, 0.1667, 0.4921], ["Si", 0.6667, 0.5, 0.4921], ["Si", 0.8333, 0.8333, 0.4921], ["Si", 0.6667, 1.0, 0.4921], ["Si", 0.8333, 0.3333, 0.4921], ["Si", 0.0, 0.6667, 0.4921], ["Si", 0.0, 0.1667, 0.4921], ["C", 0.1667, 0.6667, 0.4782], ["C", 0.3333, 0.0, 0.4782], ["C", 0.1667, 0.1667, 0.4782], ["C", 0.3333, 0.5, 0.4782], ["C", 0.5, 0.8333, 0.4782], ["C", 0.5, 0.3333, 0.4782], ["C", 0.6667, 0.6667, 0.4782], ["C", 0.8333, 0.0, 0.4782], ["C", 0.6667, 0.1667, 0.4782], ["C", 0.8333, 0.5, 0.4782], ["C", 0.0, 0.8333, 0.4782], ["C", 0.0, 0.3333, 0.4782], ["Si", 0.1667, 0.6667, 0.4367], ["Si", 0.3333, 0.0, 0.4367], ["Si", 0.1667, 0.1667, 0.4367], ["Si", 0.3333, 0.5, 0.4367], ["Si", 0.5, 0.8333, 0.4367], ["Si", 0.5, 0.3333, 0.4367], ["Si", 0.6667, 0.6667, 0.4367], ["Si", 0.8333, 0.0, 0.4367], ["Si", 0.6667, 0.1667, 0.4367], ["Si", 0.8333, 0.5, 0.4367], ["Si", 0.0, 0.8333, 0.4367], ["Si", 0.0, 0.3333, 0.4367], ["C", 1.0, 0.5, 0.423], ["C", 0.1667, 0.8333, 0.423], ["C", 0.0, 0.0, 0.423], ["C", 0.1667, 0.3333, 0.423], ["C", 0.3333, 0.6667, 0.423], ["C", 0.3333, 0.1667, 0.423], ["C", 0.5, 0.5, 0.423], ["C", 0.6667, 0.8333, 0.423], ["C", 0.5, 1.0, 0.423], ["C", 0.6667, 0.3333, 0.423], ["C", 0.8333, 0.6667, 0.423], ["C", 0.8333, 0.1667, 0.423], ["Si", 1.0, 0.5, 0.3813], ["Si", 0.1667, 0.8333, 0.3813], ["Si", 0.0, 0.0, 0.3813], ["Si", 0.1667, 0.3333, 0.3813], ["Si", 0.3333, 0.6667, 0.3813], ["Si", 0.3333, 0.1667, 0.3813], ["Si", 0.5, 0.5, 0.3813], ["Si", 0.6667, 0.8333, 0.3813], ["Si", 0.5, 1.0, 0.3813], ["Si", 0.6667, 0.3333, 0.3813], ["Si", 0.8333, 0.6667, 0.3813], ["Si", 0.8333, 0.1667, 0.3813], ["C", 0.1667, 0.6667, 0.3674], ["C", 0.3333, 0.0, 0.3674], ["C", 0.1667, 0.1667, 0.3674], ["C", 0.3333, 0.5, 0.3674], ["C", 0.5, 0.8333, 0.3674], ["C", 0.5, 0.3333, 0.3674], ["C", 0.6667, 0.6667, 0.3674], ["C", 0.8333, 0.0, 0.3674], ["C", 0.6667, 0.1667, 0.3674], ["C", 0.8333, 0.5, 0.3674], ["C", 0.0, 0.8333, 0.3674], ["C", 0.0, 0.3333, 0.3674], ["H", 0.1667, 0.6667, 0.3439], ["H", 0.3333, 0.0, 0.3439], ["H", 0.1667, 0.1667, 0.3439], ["H", 0.3333, 0.5, 0.3439], ["H", 0.5, 0.8333, 0.3439], ["H", 0.5, 0.3333, 0.3439], ["H", 0.6667, 0.6667, 0.3439], ["H", 0.8333, 0.0, 0.3439], ["H", 0.6667, 0.1667, 0.3439], ["H", 0.8333, 0.5, 0.3439], ["H", 0.0, 0.8333, 0.3439], ["H", 0.0, 0.3333, 0.3439], ["Si", 0.0055, 0.5066, 0.0008], ["Si", 0.1696, 0.8427, 0.9997], ["Si", 0.9968, 0.9998, 0.9989], ["Si", 0.1619, 0.3305, 0.0004], ["Si", 0.326, 0.6649, 1.0], ["Si", 0.3345, 0.1653, 0.0018], ["Si", 0.4954, 0.4953, 0.9983], ["Si", 0.663, 0.8325, 0.0012], ["Si", 0.5062, 0.9977, 0.9996], ["Si", 0.6711, 0.3371, 0.0001], ["Si", 0.8342, 0.669, 0.0002], ["Si", 0.8393, 0.1716, 0.001], ["C", 0.167, 0.6743, 0.0144], ["C", 0.3397, 0.0015, 0.0139], ["C", 0.1661, 0.1659, 0.0138], ["C", 0.33, 0.4986, 0.0128], ["C", 0.4957, 0.8295, 0.0143], ["C", 0.5016, 0.3331, 0.0136], ["C", 0.6639, 0.6646, 0.0129], ["C", 0.8319, 0.0005, 0.014], ["C", 0.6693, 0.1681, 0.013], ["C", 0.8361, 0.5027, 0.0138], ["C", 0.0007, 0.8361, 0.0136], ["C", 0.0018, 0.3376, 0.015], ["Si", 0.1668, 0.6685, 0.0556], ["Si", 0.3347, 0.9998, 0.0555], ["Si", 0.1663, 0.1665, 0.0554], ["Si", 0.3328, 0.4997, 0.0549], ["Si", 0.4987, 0.8324, 0.0556], ["Si", 0.5004, 0.3335, 0.0553], ["Si", 0.6659, 0.666, 0.055], ["Si", 0.8334, 0.0, 0.0554], ["Si", 0.6669, 0.1668, 0.0552], ["Si", 0.834, 0.5006, 0.0554], ["Si", 0.0002, 0.8339, 0.0552], ["Si", 0.0005, 0.3342, 0.0559], ["C", 0.1667, 0.5, 0.0691], ["C", 0.3333, 0.8333, 0.0691], ["C", 0.1667, 1.0, 0.0691], ["C", 0.3333, 0.3333, 0.0691], ["C", 0.5, 0.6667, 0.0691], ["C", 0.5, 0.1667, 0.0691], ["C", 0.6667, 0.5, 0.0691], ["C", 0.8333, 0.8333, 0.0691], ["C", 0.6667, 1.0, 0.0691], ["C", 0.8333, 0.3333, 0.0691], ["C", 0.0, 0.6667, 0.0691], ["C", 0.0, 0.1667, 0.0691], ["Si", 0.1667, 0.5, 0.1108], ["Si", 0.3333, 0.8333, 0.1108], ["Si", 0.1667, 1.0, 0.1108], ["Si", 0.3333, 0.3333, 0.1108], ["Si", 0.5, 0.6667, 0.1108], ["Si", 0.5, 0.1667, 0.1108], ["Si", 0.6667, 0.5, 0.1108], ["Si", 0.8333, 0.8333, 0.1108], ["Si", 0.6667, 1.0, 0.1108], ["Si", 0.8333, 0.3333, 0.1108], ["Si", 0.0, 0.6667, 0.1108], ["Si", 0.0, 0.1667, 0.1108], ["C", 0.1667, 0.6667, 0.1247], ["C", 0.3333, 0.0, 0.1247], ["C", 0.1667, 0.1667, 0.1247], ["C", 0.3333, 0.5, 0.1247], ["C", 0.5, 0.8333, 0.1247], ["C", 0.5, 0.3333, 0.1247], ["C", 0.6667, 0.6667, 0.1247], ["C", 0.8333, 0.0, 0.1247], ["C", 0.6667, 0.1667, 0.1247], ["C", 0.8333, 0.5, 0.1247], ["C", 0.0, 0.8333, 0.1247], ["C", 0.0, 0.3333, 0.1247], ["Si", 0.1667, 0.6667, 0.1662], ["Si", 0.3333, 0.0, 0.1662], ["Si", 0.1667, 0.1667, 0.1662], ["Si", 0.3333, 0.5, 0.1662], ["Si", 0.5, 0.8333, 0.1662], ["Si", 0.5, 0.3333, 0.1662], ["Si", 0.6667, 0.6667, 0.1662], ["Si", 0.8333, 0.0, 0.1662], ["Si", 0.6667, 0.1667, 0.1662], ["Si", 0.8333, 0.5, 0.1662], ["Si", 0.0, 0.8333, 0.1662], ["Si", 0.0, 0.3333, 0.1662], ["C", 1.0, 0.5, 0.1799], ["C", 0.1667, 0.8333, 0.1799], ["C", 0.0, 0.0, 0.1799], ["C", 0.1667, 0.3333, 0.1799], ["C", 0.3333, 0.6667, 0.1799], ["C", 0.3333, 0.1667, 0.1799], ["C", 0.5, 0.5, 0.1799], ["C", 0.6667, 0.8333, 0.1799], ["C", 0.5, 1.0, 0.1799], ["C", 0.6667, 0.3333, 0.1799], ["C", 0.8333, 0.6667, 0.1799], ["C", 0.8333, 0.1667, 0.1799], ["Si", 1.0, 0.5, 0.2216], ["Si", 0.1667, 0.8333, 0.2216], ["Si", 0.0, 0.0, 0.2216], ["Si", 0.1667, 0.3333, 0.2216], ["Si", 0.3333, 0.6667, 0.2216], ["Si", 0.3333, 0.1667, 0.2216], ["Si", 0.5, 0.5, 0.2216], ["Si", 0.6667, 0.8333, 0.2216], ["Si", 0.5, 1.0, 0.2216], ["Si", 0.6667, 0.3333, 0.2216], ["Si", 0.8333, 0.6667, 0.2216], ["Si", 0.8333, 0.1667, 0.2216], ["C", 0.1667, 0.6667, 0.2354], ["C", 0.3333, 0.0, 0.2354], ["C", 0.1667, 0.1667, 0.2354], ["C", 0.3333, 0.5, 0.2354], ["C", 0.5, 0.8333, 0.2354], ["C", 0.5, 0.3333, 0.2354], ["C", 0.6667, 0.6667, 0.2354], ["C", 0.8333, 0.0, 0.2354], ["C", 0.6667, 0.1667, 0.2354], ["C", 0.8333, 0.5, 0.2354], ["C", 0.0, 0.8333, 0.2354], ["C", 0.0, 0.3333, 0.2354], ["H", 0.1667, 0.6667, 0.259], ["H", 0.3333, 0.0, 0.259], ["H", 0.1667, 0.1667, 0.259], ["H", 0.3333, 0.5, 0.259], ["H", 0.5, 0.8333, 0.259], ["H", 0.5, 0.3333, 0.259], ["H", 0.6667, 0.6667, 0.259], ["H", 0.8333, 0.0, 0.259], ["H", 0.6667, 0.1667, 0.259], ["H", 0.8333, 0.5, 0.259], ["H", 0.0, 0.8333, 0.259], ["H", 0.0, 0.3333, 0.259], ["B", 0.1492, 0.2804, 0.6712], ["Y", 0.3618, 0.0721, 0.7471], ["Y", 0.266, 0.9388, 0.6732], ["O", 0.0298, 0.8967, 0.686], ["B", 0.7865, 0.6538, 0.9367], ["O", 0.4204, 0.2091, 0.7903], ["Y", 0.3336, 0.5639, 0.816], ["B", 0.2274, 0.0126, 0.9499], ["B", 0.5793, 0.0544, 0.8419], ["Y", 0.6312, 0.755, 0.885], ["O", 0.9933, 0.0048, 0.9636], ["O", 0.5362, 0.6611, 0.6944], ["O", 0.1933, 0.3493, 0.6404], ["O", 0.5705, 0.963, 0.8634], ["O", 0.9724, 0.9854, 0.7298], ["O", 0.3447, 0.3947, 0.7913], ["Y", 0.8746, 0.5122, 0.6689], ["O", 0.2009, 0.0389, 0.9222], ["O", 0.9041, 0.4772, 0.7735], ["O", 0.5303, 0.9857, 0.9633], ["O", 0.8331, 0.3127, 0.883], ["O", 0.8567, 0.9741, 0.6841], ["O", 0.3394, 0.1531, 0.6403], ["O", 0.0821, 0.6311, 0.6936], ["Y", 0.6683, 0.9849, 0.7731], ["O", 0.3417, 0.8398, 0.7424], ["B", 0.6277, 0.7903, 0.8192], ["O", 0.2951, 0.6172, 0.7214], ["Y", 0.6549, 0.2723, 0.7978], ["O", 0.7986, 0.2732, 0.6825], ["O", 0.8099, 0.6851, 0.8665], ["O", 0.6983, 0.7046, 0.7342], ["O", 0.132, 0.31, 0.9639], ["Y", 0.7091, 0.7314, 0.6623], ["B", 0.9674, 0.279, 0.8319], ["O", 0.1815, 0.8804, 0.9636], ["B", 0.3617, 0.48, 0.8846], ["O", 0.768, 0.4481, 0.846], ["Y", 0.1089, 0.6465, 0.7417], ["O", 0.5628, 0.2703, 0.9197], ["O", 0.3594, 0.7092, 0.6372], ["B", 0.3892, 0.7504, 0.7335], ["O", 0.0294, 0.3049, 0.6795], ["B", 0.5851, 0.7131, 0.7208], ["O", 0.8367, 0.2808, 0.8307], ["O", 0.647, 0.8391, 0.9655], ["O", 0.6595, 0.3512, 0.6418], ["B", 0.7722, 0.3106, 0.8555], ["O", 0.8557, 0.1781, 0.6402], ["O", 0.9608, 0.1473, 0.8358], ["B", 0.6658, 0.3817, 0.9365], ["B", 0.1627, 0.5809, 0.9492], ["B", 0.9171, 0.3526, 0.7629], ["O", 0.7937, 0.7644, 0.9207], ["B", 0.3615, 0.2874, 0.7787], ["O", 0.7626, 0.9254, 0.82], ["B", 0.8955, 0.2513, 0.6665], ["O", 0.0321, 0.5206, 0.9652], ["O", 0.8449, 0.9619, 0.8715], ["O", 0.4912, 0.5232, 0.8983], ["O", 0.0121, 0.3859, 0.7408], ["O", 0.2965, 0.6543, 0.9643], ["B", 0.8036, 0.5164, 0.763], ["O", 0.582, 0.1134, 0.7503], ["B", 0.995, 0.2327, 0.9501], ["B", 0.0476, 0.9272, 0.7162], ["O", 0.8381, 0.676, 0.9649], ["O", 0.5675, 0.041, 0.8124], ["B", 0.7532, 0.6231, 0.7227], ["O", 0.1417, 0.8997, 0.7306], ["Y", 0.2264, 0.5585, 0.6736], ["O", 0.4842, 0.9799, 0.6364], ["O", 0.6205, 0.8505, 0.6385], ["O", 0.1189, 0.1371, 0.6741], ["Y", 0.2285, 0.4107, 0.7464], ["O", 0.8651, 0.1869, 0.9651], ["O", 0.3217, 0.1438, 0.9654], ["O", 0.7756, 0.0314, 0.7276], ["O", 0.2246, 0.5701, 0.7769], ["O", 0.025, 0.5019, 0.6382], ["O", 0.7194, 0.558, 0.696], ["Y", 0.0844, 0.4046, 0.887], ["O", 0.4777, 0.4677, 0.9634], ["Y", 0.3791, 0.3174, 0.9274], ["O", 0.6717, 0.4591, 0.7731], ["Y", 0.4538, 0.3317, 0.6708], ["O", 0.4523, 0.8647, 0.6798], ["B", 0.479, 0.8535, 0.6493], ["O", 0.6112, 0.9193, 0.9201], ["O", 0.6869, 0.347, 0.9644], ["B", 0.5935, 0.911, 0.9495], ["O", 0.0934, 0.4025, 0.8358], ["O", 0.9567, 0.9571, 0.6393], ["O", 0.4355, 0.1365, 0.6993], ["O", 0.5805, 0.6864, 0.8396], ["O", 0.5404, 0.7721, 0.7961], ["B", 0.8686, 0.0007, 0.7143], ["B", 0.8538, 0.0084, 0.8434], ["O", 0.1603, 0.8244, 0.6366], ["Y", 0.6184, 0.0823, 0.703], ["O", 0.9871, 0.206, 0.9208], ["B", 0.7875, 0.5674, 0.8571], ["O", 0.8348, 0.2277, 0.7767], ["O", 0.251, 0.3393, 0.8919], ["O", 0.6118, 0.1966, 0.8536], ["O", 0.3046, 0.2476, 0.7503], ["O", 0.2727, 0.3773, 0.69], ["O", 0.327, 0.5651, 0.8684], ["O", 0.7333, 0.5173, 0.9247], ["O", 0.5329, 0.7875, 0.7376], ["B", 0.9961, 0.0015, 0.6691], ["O", 0.5176, 0.5205, 0.6405], ["Y", 0.6359, 0.1212, 0.9007], ["Y", 0.9722, 0.9878, 0.9159], ["O", 0.8604, 0.6161, 0.7398], ["O", 0.839, 0.6579, 0.6388], ["O", 0.1561, 0.5615, 0.9204]]}, "structure_after_r2scan": {"lattice_angstrom": [[9.228, 5.328, 0.0], [-9.228, 5.328, 0.0], [0.0, 0.0, 45.457]], "sites_fractional": [["Si", 0.0065, 0.4993, 0.6023], ["Si", 0.1648, 0.8304, 0.6014], ["Si", 0.9933, 0.9911, 0.6037], ["Si", 0.1698, 0.3322, 0.6041], ["Si", 0.3358, 0.6723, 0.6011], ["Si", 0.3348, 0.1641, 0.6038], ["Si", 0.5025, 0.5031, 0.604], ["Si", 0.6588, 0.8402, 0.6016], ["Si", 0.4971, 0.0002, 0.6003], ["Si", 0.6651, 0.3355, 0.6053], ["Si", 0.838, 0.6645, 0.6028], ["Si", 0.8378, 0.1695, 0.6036], ["C", 0.168, 0.6661, 0.5879], ["C", 0.3318, 0.0003, 0.588], ["C", 0.1644, 0.162, 0.5912], ["C", 0.3348, 0.5019, 0.59], ["C", 0.4975, 0.8355, 0.5863], ["C", 0.4993, 0.3346, 0.5899], ["C", 0.6691, 0.6721, 0.5907], ["C", 0.8318, 0.0009, 0.5896], ["C", 0.6684, 0.1691, 0.5906], ["C", 0.8351, 0.4972, 0.5896], ["C", 0.9988, 0.8315, 0.5882], ["C", 0.0035, 0.332, 0.5891], ["Si", 0.1668, 0.6663, 0.547], ["Si", 0.3328, 0.0003, 0.5471], ["Si", 0.166, 0.1654, 0.5484], ["Si", 0.3333, 0.5, 0.5479], ["Si", 0.4994, 0.8335, 0.5461], ["Si", 0.4998, 0.3334, 0.5481], ["Si", 0.6673, 0.6679, 0.5481], ["Si", 0.8331, 0.0002, 0.5477], ["Si", 0.6674, 0.1679, 0.5481], ["Si", 0.8335, 0.4991, 0.5479], ["Si", 0.9996, 0.833, 0.5473], ["Si", 0.0007, 0.3329, 0.5477], ["C", 0.1667, 0.5, 0.5337], ["C", 0.3333, 0.8333, 0.5337], ["C", 0.1667, 1.0, 0.5337], ["C", 0.3333, 0.3333, 0.5337], ["C", 0.5, 0.6667, 0.5337], ["C", 0.5, 0.1667, 0.5337], ["C", 0.6667, 0.5, 0.5337], ["C", 0.8333, 0.8333, 0.5337], ["C", 0.6667, 1.0, 0.5337], ["C", 0.8333, 0.3333, 0.5337], ["C", 0.0, 0.6667, 0.5337], ["C", 0.0, 0.1667, 0.5337], ["Si", 0.1667, 0.5, 0.4921], ["Si", 0.3333, 0.8333, 0.4921], ["Si", 0.1667, 1.0, 0.4921], ["Si", 0.3333, 0.3333, 0.4921], ["Si", 0.5, 0.6667, 0.4921], ["Si", 0.5, 0.1667, 0.4921], ["Si", 0.6667, 0.5, 0.4921], ["Si", 0.8333, 0.8333, 0.4921], ["Si", 0.6667, 1.0, 0.4921], ["Si", 0.8333, 0.3333, 0.4921], ["Si", 0.0, 0.6667, 0.4921], ["Si", 0.0, 0.1667, 0.4921], ["C", 0.1667, 0.6667, 0.4782], ["C", 0.3333, 0.0, 0.4782], ["C", 0.1667, 0.1667, 0.4782], ["C", 0.3333, 0.5, 0.4782], ["C", 0.5, 0.8333, 0.4782], ["C", 0.5, 0.3333, 0.4782], ["C", 0.6667, 0.6667, 0.4782], ["C", 0.8333, 0.0, 0.4782], ["C", 0.6667, 0.1667, 0.4782], ["C", 0.8333, 0.5, 0.4782], ["C", 0.0, 0.8333, 0.4782], ["C", 0.0, 0.3333, 0.4782], ["Si", 0.1667, 0.6667, 0.4367], ["Si", 0.3333, 0.0, 0.4367], ["Si", 0.1667, 0.1667, 0.4367], ["Si", 0.3333, 0.5, 0.4367], ["Si", 0.5, 0.8333, 0.4367], ["Si", 0.5, 0.3333, 0.4367], ["Si", 0.6667, 0.6667, 0.4367], ["Si", 0.8333, 0.0, 0.4367], ["Si", 0.6667, 0.1667, 0.4367], ["Si", 0.8333, 0.5, 0.4367], ["Si", 0.0, 0.8333, 0.4367], ["Si", 0.0, 0.3333, 0.4367], ["C", 1.0, 0.5, 0.423], ["C", 0.1667, 0.8333, 0.423], ["C", 0.0, 0.0, 0.423], ["C", 0.1667, 0.3333, 0.423], ["C", 0.3333, 0.6667, 0.423], ["C", 0.3333, 0.1667, 0.423], ["C", 0.5, 0.5, 0.423], ["C", 0.6667, 0.8333, 0.423], ["C", 0.5, 1.0, 0.423], ["C", 0.6667, 0.3333, 0.423], ["C", 0.8333, 0.6667, 0.423], ["C", 0.8333, 0.1667, 0.423], ["Si", 1.0, 0.5, 0.3813], ["Si", 0.1667, 0.8333, 0.3813], ["Si", 0.0, 0.0, 0.3813], ["Si", 0.1667, 0.3333, 0.3813], ["Si", 0.3333, 0.6667, 0.3813], ["Si", 0.3333, 0.1667, 0.3813], ["Si", 0.5, 0.5, 0.3813], ["Si", 0.6667, 0.8333, 0.3813], ["Si", 0.5, 1.0, 0.3813], ["Si", 0.6667, 0.3333, 0.3813], ["Si", 0.8333, 0.6667, 0.3813], ["Si", 0.8333, 0.1667, 0.3813], ["C", 0.1667, 0.6667, 0.3674], ["C", 0.3333, 0.0, 0.3674], ["C", 0.1667, 0.1667, 0.3674], ["C", 0.3333, 0.5, 0.3674], ["C", 0.5, 0.8333, 0.3674], ["C", 0.5, 0.3333, 0.3674], ["C", 0.6667, 0.6667, 0.3674], ["C", 0.8333, 0.0, 0.3674], ["C", 0.6667, 0.1667, 0.3674], ["C", 0.8333, 0.5, 0.3674], ["C", 0.0, 0.8333, 0.3674], ["C", 0.0, 0.3333, 0.3674], ["H", 0.1667, 0.6667, 0.3439], ["H", 0.3333, 0.0, 0.3439], ["H", 0.1667, 0.1667, 0.3439], ["H", 0.3333, 0.5, 0.3439], ["H", 0.5, 0.8333, 0.3439], ["H", 0.5, 0.3333, 0.3439], ["H", 0.6667, 0.6667, 0.3439], ["H", 0.8333, 0.0, 0.3439], ["H", 0.6667, 0.1667, 0.3439], ["H", 0.8333, 0.5, 0.3439], ["H", 0.0, 0.8333, 0.3439], ["H", 0.0, 0.3333, 0.3439], ["Si", 0.004, 0.5043, 0.0006], ["Si", 0.1683, 0.8401, 0.9998], ["Si", 0.9955, 0.9976, 0.9991], ["Si", 0.1612, 0.3285, 0.0004], ["Si", 0.325, 0.6624, 0.9996], ["Si", 0.333, 0.1633, 0.0018], ["Si", 0.4946, 0.4937, 0.9981], ["Si", 0.6623, 0.8313, 0.0012], ["Si", 0.5047, 0.9964, 0.9997], ["Si", 0.6694, 0.3349, 0.9998], ["Si", 0.833, 0.6667, 0.0], ["Si", 0.8381, 0.1698, 0.001], ["C", 0.1662, 0.6722, 0.0141], ["C", 0.3384, 0.9997, 0.0139], ["C", 0.1653, 0.1643, 0.0138], ["C", 0.3296, 0.4972, 0.0126], ["C", 0.4945, 0.8278, 0.0142], ["C", 0.5005, 0.3314, 0.0134], ["C", 0.6635, 0.6635, 0.0127], ["C", 0.8311, 0.9991, 0.014], ["C", 0.6684, 0.1669, 0.0129], ["C", 0.8347, 0.5006, 0.0135], ["C", 0.9993, 0.8336, 0.0135], ["C", 0.001, 0.3359, 0.0148], ["Si", 0.1666, 0.6682, 0.0554], ["Si", 0.3346, 0.9994, 0.0555], ["Si", 0.1661, 0.1663, 0.0554], ["Si", 0.3326, 0.4994, 0.0548], ["Si", 0.4981, 0.8319, 0.0555], ["Si", 0.5002, 0.3331, 0.0552], ["Si", 0.6657, 0.6657, 0.0548], ["Si", 0.8332, 0.9998, 0.0554], ["Si", 0.6668, 0.1666, 0.0551], ["Si", 0.8338, 0.5002, 0.0552], ["Si", 0.9999, 0.8333, 0.0551], ["Si", 0.0004, 0.334, 0.0558], ["C", 0.1667, 0.5, 0.0691], ["C", 0.3333, 0.8333, 0.0691], ["C", 0.1667, 1.0, 0.0691], ["C", 0.3333, 0.3333, 0.0691], ["C", 0.5, 0.6667, 0.0691], ["C", 0.5, 0.1667, 0.0691], ["C", 0.6667, 0.5, 0.0691], ["C", 0.8333, 0.8333, 0.0691], ["C", 0.6667, 1.0, 0.0691], ["C", 0.8333, 0.3333, 0.0691], ["C", 0.0, 0.6667, 0.0691], ["C", 0.0, 0.1667, 0.0691], ["Si", 0.1667, 0.5, 0.1108], ["Si", 0.3333, 0.8333, 0.1108], ["Si", 0.1667, 1.0, 0.1108], ["Si", 0.3333, 0.3333, 0.1108], ["Si", 0.5, 0.6667, 0.1108], ["Si", 0.5, 0.1667, 0.1108], ["Si", 0.6667, 0.5, 0.1108], ["Si", 0.8333, 0.8333, 0.1108], ["Si", 0.6667, 1.0, 0.1108], ["Si", 0.8333, 0.3333, 0.1108], ["Si", 0.0, 0.6667, 0.1108], ["Si", 0.0, 0.1667, 0.1108], ["C", 0.1667, 0.6667, 0.1247], ["C", 0.3333, 0.0, 0.1247], ["C", 0.1667, 0.1667, 0.1247], ["C", 0.3333, 0.5, 0.1247], ["C", 0.5, 0.8333, 0.1247], ["C", 0.5, 0.3333, 0.1247], ["C", 0.6667, 0.6667, 0.1247], ["C", 0.8333, 0.0, 0.1247], ["C", 0.6667, 0.1667, 0.1247], ["C", 0.8333, 0.5, 0.1247], ["C", 0.0, 0.8333, 0.1247], ["C", 0.0, 0.3333, 0.1247], ["Si", 0.1667, 0.6667, 0.1662], ["Si", 0.3333, 0.0, 0.1662], ["Si", 0.1667, 0.1667, 0.1662], ["Si", 0.3333, 0.5, 0.1662], ["Si", 0.5, 0.8333, 0.1662], ["Si", 0.5, 0.3333, 0.1662], ["Si", 0.6667, 0.6667, 0.1662], ["Si", 0.8333, 0.0, 0.1662], ["Si", 0.6667, 0.1667, 0.1662], ["Si", 0.8333, 0.5, 0.1662], ["Si", 0.0, 0.8333, 0.1662], ["Si", 0.0, 0.3333, 0.1662], ["C", 1.0, 0.5, 0.1799], ["C", 0.1667, 0.8333, 0.1799], ["C", 0.0, 0.0, 0.1799], ["C", 0.1667, 0.3333, 0.1799], ["C", 0.3333, 0.6667, 0.1799], ["C", 0.3333, 0.1667, 0.1799], ["C", 0.5, 0.5, 0.1799], ["C", 0.6667, 0.8333, 0.1799], ["C", 0.5, 1.0, 0.1799], ["C", 0.6667, 0.3333, 0.1799], ["C", 0.8333, 0.6667, 0.1799], ["C", 0.8333, 0.1667, 0.1799], ["Si", 1.0, 0.5, 0.2216], ["Si", 0.1667, 0.8333, 0.2216], ["Si", 0.0, 0.0, 0.2216], ["Si", 0.1667, 0.3333, 0.2216], ["Si", 0.3333, 0.6667, 0.2216], ["Si", 0.3333, 0.1667, 0.2216], ["Si", 0.5, 0.5, 0.2216], ["Si", 0.6667, 0.8333, 0.2216], ["Si", 0.5, 1.0, 0.2216], ["Si", 0.6667, 0.3333, 0.2216], ["Si", 0.8333, 0.6667, 0.2216], ["Si", 0.8333, 0.1667, 0.2216], ["C", 0.1667, 0.6667, 0.2354], ["C", 0.3333, 0.0, 0.2354], ["C", 0.1667, 0.1667, 0.2354], ["C", 0.3333, 0.5, 0.2354], ["C", 0.5, 0.8333, 0.2354], ["C", 0.5, 0.3333, 0.2354], ["C", 0.6667, 0.6667, 0.2354], ["C", 0.8333, 0.0, 0.2354], ["C", 0.6667, 0.1667, 0.2354], ["C", 0.8333, 0.5, 0.2354], ["C", 0.0, 0.8333, 0.2354], ["C", 0.0, 0.3333, 0.2354], ["H", 0.1667, 0.6667, 0.259], ["H", 0.3333, 0.0, 0.259], ["H", 0.1667, 0.1667, 0.259], ["H", 0.3333, 0.5, 0.259], ["H", 0.5, 0.8333, 0.259], ["H", 0.5, 0.3333, 0.259], ["H", 0.6667, 0.6667, 0.259], ["H", 0.8333, 0.0, 0.259], ["H", 0.6667, 0.1667, 0.259], ["H", 0.8333, 0.5, 0.259], ["H", 0.0, 0.8333, 0.259], ["H", 0.0, 0.3333, 0.259], ["B", 0.1517, 0.2706, 0.6706], ["Y", 0.3591, 0.057, 0.7467], ["Y", 0.2834, 0.9559, 0.6695], ["O", 0.0348, 0.8876, 0.6855], ["B", 0.7804, 0.6462, 0.937], ["O", 0.4094, 0.187, 0.7903], ["Y", 0.3238, 0.5454, 0.8162], ["B", 0.2251, 0.0088, 0.9502], ["B", 0.5697, 0.0345, 0.8421], ["Y", 0.6214, 0.7492, 0.8867], ["O", 0.9923, 0.0014, 0.9637], ["O", 0.5349, 0.6532, 0.6933], ["O", 0.1923, 0.3431, 0.6399], ["O", 0.5568, 0.9437, 0.8641], ["O", 0.9729, 0.9694, 0.7297], ["O", 0.3378, 0.3762, 0.7913], ["Y", 0.8727, 0.5024, 0.6684], ["O", 0.1977, 0.0336, 0.9223], ["O", 0.8911, 0.4482, 0.7703], ["O", 0.5268, 0.9834, 0.9632], ["O", 0.8173, 0.2955, 0.8823], ["O", 0.8599, 0.9643, 0.6842], ["O", 0.3485, 0.1563, 0.6399], ["O", 0.0715, 0.6019, 0.6945], ["Y", 0.6696, 0.9642, 0.774], ["O", 0.342, 0.8271, 0.7426], ["B", 0.6233, 0.7706, 0.82], ["O", 0.2944, 0.6054, 0.7211], ["Y", 0.6435, 0.2461, 0.7951], ["O", 0.798, 0.2611, 0.6823], ["O", 0.8039, 0.6819, 0.8671], ["O", 0.6969, 0.6886, 0.7327], ["O", 0.1319, 0.3063, 0.9636], ["Y", 0.7079, 0.7263, 0.6613], ["B", 0.9462, 0.2782, 0.831], ["O", 0.1804, 0.8767, 0.9635], ["B", 0.3486, 0.4673, 0.884], ["O", 0.7263, 0.428, 0.8513], ["Y", 0.1062, 0.6318, 0.7414], ["O", 0.5522, 0.264, 0.9196], ["O", 0.3598, 0.705, 0.6376], ["B", 0.3885, 0.7377, 0.7335], ["O", 0.0295, 0.2915, 0.6792], ["B", 0.584, 0.701, 0.72], ["O", 0.8271, 0.3016, 0.8294], ["O", 0.6462, 0.8383, 0.9655], ["O", 0.6613, 0.3472, 0.6411], ["B", 0.7516, 0.3023, 0.8557], ["O", 0.857, 0.1717, 0.6395], ["O", 0.9236, 0.142, 0.8376], ["B", 0.6571, 0.3749, 0.9365], ["B", 0.1596, 0.5713, 0.9489], ["B", 0.9162, 0.3267, 0.7631], ["O", 0.785, 0.7567, 0.9213], ["B", 0.3545, 0.2687, 0.7786], ["O", 0.7567, 0.9072, 0.8212], ["B", 0.896, 0.2403, 0.6663], ["O", 0.0299, 0.5165, 0.965], ["O", 0.8361, 0.9539, 0.8727], ["O", 0.4777, 0.5164, 0.8983], ["O", 0.0127, 0.3591, 0.7415], ["O", 0.294, 0.6483, 0.9637], ["B", 0.7905, 0.4813, 0.758], ["O", 0.582, 0.0986, 0.752], ["B", 0.9936, 0.2278, 0.9503], ["B", 0.048, 0.9113, 0.7159], ["O", 0.8372, 0.6693, 0.9645], ["O", 0.5657, 0.0198, 0.8125], ["B", 0.743, 0.6002, 0.721], ["O", 0.1384, 0.8803, 0.7308], ["Y", 0.2216, 0.5463, 0.6732], ["O", 0.4802, 0.9737, 0.6361], ["O", 0.6218, 0.848, 0.638], ["O", 0.1233, 0.1273, 0.6732], ["Y", 0.2317, 0.3996, 0.7465], ["O", 0.8642, 0.1838, 0.965], ["O", 0.319, 0.1406, 0.9653], ["O", 0.776, 0.0157, 0.728], ["O", 0.2231, 0.5591, 0.7766], ["O", 0.0252, 0.497, 0.6379], ["O", 0.7015, 0.533, 0.6944], ["Y", 0.0717, 0.3877, 0.8865], ["O", 0.478, 0.467, 0.9631], ["Y", 0.3679, 0.3129, 0.9283], ["O", 0.6537, 0.4173, 0.7652], ["Y", 0.4667, 0.3372, 0.6718], ["O", 0.4611, 0.8657, 0.6797], ["B", 0.4808, 0.8496, 0.6493], ["O", 0.6055, 0.9151, 0.9204], ["O", 0.6817, 0.3405, 0.964], ["B", 0.5904, 0.9089, 0.95], ["O", 0.0799, 0.3921, 0.8339], ["O", 0.9562, 0.9506, 0.6389], ["O", 0.4441, 0.134, 0.6999], ["O", 0.5683, 0.6727, 0.8415], ["O", 0.5456, 0.7467, 0.795], ["B", 0.8702, 0.9871, 0.7145], ["B", 0.837, 0.9984, 0.8449], ["O", 0.1595, 0.8213, 0.6364], ["Y", 0.6219, 0.0737, 0.7041], ["O", 0.985, 0.1983, 0.921], ["B", 0.7655, 0.5552, 0.8609], ["O", 0.8393, 0.2055, 0.7786], ["O", 0.2419, 0.3245, 0.8907], ["O", 0.5972, 0.1749, 0.8528], ["O", 0.303, 0.2337, 0.7497], ["O", 0.2753, 0.3681, 0.689], ["O", 0.3087, 0.5473, 0.8674], ["O", 0.7259, 0.5104, 0.9243], ["O", 0.5322, 0.7734, 0.7373], ["B", 0.9986, 0.9916, 0.6689], ["O", 0.5171, 0.5157, 0.64], ["Y", 0.6188, 0.1102, 0.9009], ["Y", 0.9681, 0.9792, 0.9166], ["O", 0.8521, 0.5903, 0.7365], ["O", 0.8388, 0.653, 0.6388], ["O", 0.1509, 0.5442, 0.9202]]}, "definitions": "The barrier for holes is the channel's valence edge less the insulator's, and that for electrons is the insulator's conduction edge less the channel's. By our own rule, the glass's valence edge passes over one filled level for every 20 anions, which in oxides usually puts it 0.2 to 0.7 eV under the highest, and with nitrogen can put it further. Its conduction edge passes over up to as many empty levels that are spread over fewer than ten atoms.", "run_times": ["r²SCAN and HSE06 on the channel's crystal (8 atoms): 8 s on 16 vCPUs (Intel Xeon).", "melt, quench and vibrations of the glass with PET-MAD, 6 runs (120 atoms): 2,183 to 2,695 s each on 4 vCPUs (AMD EPYC).", "r²SCAN relaxation of the glass in the DFT code, 6 runs (120 atoms): 312 to 987 s each on 16 vCPUs (Intel Xeon).", "levels of the glass in the DFT code, once with HSE06 and twice with dielectric-dependent PBE0, 6 runs (120 atoms): 339 to 738 s each on 16 vCPUs (Intel Xeon).", "melt and quench of the insulator on the channel with PET-MAD, 10 runs (285 atoms): 824 to 1,957 s each on 16 vCPUs (AMD EPYC, Intel Xeon).", "r²SCAN relaxation of the stack in the DFT code, 10 runs (381 atoms): 216 to 492 s each on 16 vCPUs (Intel Xeon)."]}